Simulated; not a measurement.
{"material": "amorphous As₂₉Ge₁₈Se₃₅S₁₈", "family": "selector and phase-change alloys", "design": {"base": "Se", "second": "As", "second_percent": 29, "third": "Ge", "third_percent": 18, "fourth": "S", "fourth_percent": 18}, "nominal_atomic_percent": {"As": 29.0, "Ge": 18.0, "S": 18.0, "Se": 35.0}, "method": "A learned potential (a NEP) cooled 6 melts of about 100 atoms (starting temperature 1200 K) at 0.7 K/ps, under 0.3 GPa, and another, PET-MAD, annealed them. r²SCAN+rVV10 then relaxed each glass's atoms and volume at 0 K. The melts were cooled under a load, which was chosen to bring six trial glasses near their measured densities. So fast a quench leaves more disorder than a real glass has, and the composition may really crystallise or unmix. VASP then calculated the cells in r²SCAN+rVV10 at one k-point, without spin. A cell counts as relaxed if no force is over 0.15 eV/Å. A learned potential proposes how the ions follow a strain or a field, and directions in which it slides are pinned. That can leave one cell's modulus a fifth too high. The moduli are Voigt's averages, an upper bound. Neighbours are counted within 0.4 Å of the sum of their covalent radii but not across four-membered rings, and their means are over the atoms. The mean bond length averages each kind of bond's median. The formation energy is from the elements' crystals and molecules, whose runs had their own cutoff and k-meshes, with no correction. The electrons' responses are plain r²SCAN's. The spectrum is of independent electrons on a finer mesh, with the empty bands raised by HSE06's shift. Tauc's line is fitted where α is 100,000 to 400,000 per cm. The index is at 1550 nm, from that spectrum alone. The index leaves out the defects' absorption, below the Tauc gap or under 0.25 eV in r²SCAN. A nearly gapless cell's index can be a fifth from the others'.", "check_against_measurements": {"summary": "Against measurements on chalcogenide films and glasses, this method's mean error, and its root-mean-square error in a change, were: density 3% low and 4% (32 cases, and 1 with no value); Young's modulus 14% low and 20% (32 cases); index 7% high and 11% (18 cases); dielectric constant κ 4% high and 24% (8 cases, and 2 with no value); Tauc gap 22% low and 29% (27 cases). Over amorphous materials of all sorts, they were 1% high and 2% for 50 bond lengths, and 1% high and 13% for 53 coordination numbers. Between like materials the Tauc gap did no better than predicting no change. There were too few cases to judge dielectric constant κ. No formation energy or thermal conductivity was compared.", "properties": {"density": {"bar": "met", "least_change_taken_as_resolved": "10%"}, "Young's modulus": {"bar": "missed, with an error in a change of 20%, against a bar of 13% and 44% for predicting no change", "least_change_taken_as_resolved": "22%"}, "refractive index": {"bar": "missed, with an error in a change of 11%, against a bar of 3.5% and 22% for predicting no change", "least_change_taken_as_resolved": "13%"}, "mean bond length": {"bar": "missed, with an error in a change of 2.7% among films, against a bar of 2% and 22% for predicting no change", "least_change_taken_as_resolved": "4%"}, "mean coordination number": {"bar": "missed, with an error in a change of 13% (15% among films), against a bar of 10% and 69% for predicting no change", "least_change_taken_as_resolved": "17%"}}, "failed": {"Tauc gap, between like materials": "an error in a change of 29%, against a bar of 9% and 24% for predicting no change"}}, "remarks": ["Tauc's line is fitted to the cells' mean r²SCAN spectrum of independent electrons, raised by that much, where α is 100,000 to 400,000 cm⁻¹."], "density_g_per_cm3": {"mean": 3.961, "standard_error": 0.027, "cells": 6}, "youngs_modulus_gpa": {"mean": 17.736, "standard_error": 0.738, "cells": 6}, "refractive_index": {"mean": 2.68, "standard_error": 0.027, "cells": 4}, "static_dielectric_constant": {"mean": 10.081, "standard_error": 0.764, "cells": 4}, "tauc_gap_ev": {"mean": 1.561, "standard_error": 0.085, "cells": 4}, "mean_coordination": {"mean": 2.65, "standard_error": 0.008, "cells": 6}, "mean_bond_length_angstrom": {"mean": 2.378, "standard_error": 0.001, "cells": 6}, "formation_energy_ev_per_atom": {"mean": -0.112, "standard_error": 0.006, "cells": 6}, "reuss_lower_bound_on_youngs_modulus_gpa": 14.177, "neighbours": {"As": {"As": {"number": 1.161, "median_distance_angstrom": 2.512}, "Ge": {"number": 0.287, "median_distance_angstrom": 2.483}, "S": {"number": 0.448, "median_distance_angstrom": 2.272}, "Se": {"number": 1.109, "median_distance_angstrom": 2.421}}, "Ge": {"As": {"number": 0.463, "median_distance_angstrom": 2.483}, "Ge": {"number": 0.074, "median_distance_angstrom": 2.507}, "S": {"number": 1.278, "median_distance_angstrom": 2.241}, "Se": {"number": 2.13, "median_distance_angstrom": 2.378}}, "S": {"As": {"number": 0.722, "median_distance_angstrom": 2.272}, "Ge": {"number": 1.278, "median_distance_angstrom": 2.241}}, "Se": {"As": {"number": 0.919, "median_distance_angstrom": 2.421}, "Ge": {"number": 1.095, "median_distance_angstrom": 2.378}}}, "spectrum": {"note": "Near and below the gap it includes the defect states that so fast a quench leaves.", "photon_energy_ev": [0.6, 1.1, 1.6, 2.1, 2.6, 3.1, 3.6, 4.1, 4.6], "epsilon_2": [0.0, 0.143, 0.553, 1.742, 3.361, 5.292, 6.724, 7.746, 8.272]}, "notes_on_the_results": {"remarks": ["HSE06's highest filled and lowest empty levels at Γ, which may be a defect's, lie 1.28, 1.16, 1.51, 0.94 eV apart in the cells. It puts the six levels on each side of the gap 0.50 eV further apart, on average, than r²SCAN does.", "The cells' own indices are 2.741, 2.705, 2.619, 2.652, and those cells' mean density is 3.976 g/cm³."]}, "run_times": ["melt and quench on a learned NEP in LAMMPS, and an anneal on PET-MAD-S 1.6, 6 runs (98 to 102 atoms): 816 to 965 s each on 4 vCPUs (Intel Xeon).", "r²SCAN+rVV10 relaxation in VASP, 6 runs (98 to 102 atoms): 349 to 1,709 s each on 16 vCPUs (AMD EPYC, Intel Xeon).", "r²SCAN response to a field in VASP, 4 runs (98 to 102 atoms): 1,931 to 3,740 s each on 16 vCPUs (AMD EPYC).", "r²SCAN+rVV10 force constants in VASP, 4 runs (98 to 102 atoms): 530 to 995 s each on 16 vCPUs (AMD EPYC).", "r²SCAN+rVV10 elastic constants in VASP, 6 runs (98 to 102 atoms): 930 to 1,314 s each on 16 vCPUs (AMD EPYC, Intel Xeon).", "HSE06 levels in VASP, 4 runs (98 to 102 atoms): 181 to 246 s each on 16 vCPUs (AMD EPYC).", "r²SCAN optical spectrum in VASP, 4 runs (98 to 102 atoms): 525 to 876 s each on 16 vCPUs (AMD EPYC, Intel Xeon)."]}